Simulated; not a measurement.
{"formula": "KAgBr4", "space_group": "C2/c", "property": "effective masses", "method": {"name": "r²SCAN+rVV10 without spin–orbit coupling or phonons, as the bare bands' conductivity masses, averaged over each edge's carriers at 300 K", "program": "The DFT code and BoltzTraP2 26.3.1"}, "notes": ["A carrier's mass is the harmonic mean over directions.", "The distance to the next band is the least at one k-point, among the states within 0.1 eV of the edge.", "Coordinates of k are in the reciprocal axes of the conventional cell."], "caution": "Some of these results are doubtful; see the notes after them.", "structure": {"cell": {"a": 13.133, "b": 5.808, "c": 9.894, "beta": 102.32}, "sites": [["K", "4e", 0, 0.2604, 0.25], ["Ag", "4c", 0.25, 0.25, 0], ["Br", "8f", 0.059, 0.2437, 0.9322], ["Br", "8f", 0.2395, 0.4211, 0.6588]], "relaxed_in": "r²SCAN+rVV10", "starting_structure": "a calculated one, made by putting other elements into a structure from the Materials Project or the Crystallography Open Database and relaxing it with the learned potential PET-OMat"}, "values": {"electron_mass_mₑ": 4.8, "electron_masses_by_direction_mₑ": {"at 3° from [10−1]": 3.2, "at 14° from [101]": 6.3, "along b": 6.6}, "electron_density_of_states_mass_mₑ": 4.9, "effective_density_of_conduction_states_at_300_K_per_cm3": 2.7e+20, "conduction_bottom_at": "zone-boundary point k = (1, 0, 0)", "distance_to_the_next_conduction_band_eV": 0.0, "hole_mass_mₑ": 2.5, "hole_masses_by_direction_mₑ": {"along b": 1.5, "at 4° from the normal to the ab plane": 2.3, "at 4° from a": 10}, "hole_density_of_states_mass_mₑ": 7.2, "effective_density_of_valence_states_at_300_K_per_cm3": 4.8e+20, "valence_top_at": "near k = (0.33, 0.4, 0.22)", "distance_to_the_next_valence_band_eV": 0.0}, "ground_state": {"method": "r²SCAN+rVV10", "program": "dft", "energy_above_hull_meV_per_atom": 53, "magnetic_order": "none"}, "notes_on_the_results": {"notes": ["The remaining notes are on the crystal's structure and ground state.", "Another structure of this formula, one built by analogy with a form of KAuBr₄, in space group P2_1/c, lies 7 meV per atom below the crystal.", "At its size, the gap in r²SCAN+rVV10 is typically 20 to 40% too narrow, by our tests, and can be under half the real one."], "on_the_method": {"known_error": "We have no test on bands as narrow as its electrons', whose masses depend strongly on the functional, and whose real carriers often hop as small polarons, while in our tests the holes' masses of nine semiconductors were 13% off HSE06's."}}, "run_times": {"this_property": ["r²SCAN+rVV10 single point with band energies, 6 runs (12 atoms, 72 k-points): from 13 s (bands at 53 k-points) to 26 s (bands at 320 k-points) on 16 vCPUs (Intel Xeon), summing to 1.9 min.", "r²SCAN+rVV10 single point with band energies (12 atoms, 72 k-points, bands at 1 k-point): 23 s on 4 vCPUs (Intel Xeon).", "BoltzTraP2, band interpolation and Boltzmann transport (12 atoms, 8 bands, 648 irreducible k-points): 31 s on 4 vCPUs (AMD EPYC).", "Together these used 35 vCPU-minutes."]}}